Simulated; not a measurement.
{"formula": "ScP", "space_group": "Fm-3m", "property": "band gap", "method": {"name": "HSE06, without phonons or spin–orbit coupling", "program": "dft", "known_error": "In our tests HSE06 closed several narrow gaps, of up to 0.3 eV, and an optical one of 0.75 eV. A zero can also be false where the real crystal has a lower symmetry."}, "values": {"band_gap_eV": 0.0}, "measured": ["Measured: band gap 1.1 eV.", "Measured: band gap 1.1 eV (p to d gap)."], "structure": {"cell": {"a": 5.318}, "sites": [["Sc", "4a", 0, 0, 0], ["P", "4b", 0.5, 0.5, 0.5]], "relaxed_in": "r²SCAN", "starting_structure": "a measured one from the Crystallography Open Database"}, "ground_state": {"method": "r²SCAN", "program": "dft", "energy_above_hull_meV_per_atom": 0, "band_gap_eV": 0.0, "magnetic_order": "none"}, "run_times": {"this_property": ["HSE06 single point with band energies (2 atoms, 7×7×7 k-mesh, bands at 1 k-point): 7 s on 16 vCPUs (AMD EPYC)."]}}